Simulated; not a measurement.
{"formula": "Ce2O3", "space_group": "P-3m1", "property": "relaxed structure and ground state", "method": {"name": "SCAN", "program": "VASP 6.6.1", "in_general": "The crystal is relaxed with density functional theory in VASP, a plane-wave PAW code, using SCAN, a meta-GGA functional, with spin. DFT starts from a learned potential's guess (PET-MAD or PET-OMat) where that lies near the starting structure, and from the starting structure too where the guess goes far. A few collinear magnetic orders are tried wherever a moment survives, and the relaxation keeps the starting symmetry unless such an order lowers it. All this is at 0 K, for perfectly ordered crystals, without zero-point energy, spin–orbit coupling, a Hubbard U or long-range dispersion forces. VASP gives the energies, forces and stresses, and our own optimiser moves the atoms and the cell, with the stress corrected for the finite cutoff.", "caveats": ["A structure of 1926 has it in P321. This is the accepted one, in P-3m1."]}, "notes": ["Ce's 4f electrons are in the valence. Functionals often place such levels poorly, and we haven't tested SCAN on them."], "caution": "Some of these results are doubtful; see the notes after them.", "values": {"volume_Å3_per_atom": 15.59, "density_g_per_cm3": 6.99, "formation_energy_eV_per_atom": -3.634, "band_gap_eV": 0.4, "least_direct_gap_eV": 0.4, "magnetic_order": "antiferromagnetic", "net_spin_moment_μB_per_formula_unit": 0.0, "largest_atomic_spin_moment_μB": 0.88}, "structure": {"cell": {"a": 3.858, "c": 6.05}, "sites": [["Ce", "2d", "1/3", "2/3", 0.2471], ["O", "1a", 0, 0, 0], ["O", "2d", "1/3", "2/3", 0.6455]], "relaxed_in": "SCAN", "starting_structure": "a calculated one from the Materials Project", "before_relaxation": {"space_group": "P-3m1", "cell": {"a": 3.871, "c": 5.896}, "sites": [["Ce", "2d", "1/3", "2/3", 0.2387], ["O", "1a", 0, 0, 0], ["O", "2d", "1/3", "2/3", 0.6489]]}}, "notes_on_the_results": {"notes": ["Relaxed Ce₂O₃: space group P-3m1, 5 atoms in the primitive cell, 15.59 Å³ per atom, 6.99 g/cm³", "Neighbours: Ce has 7 O (3 at 2.32, 1 at 2.41 and 3 at 2.68 Å). O1 has 6 Ce at 2.68 Å. O2 has 4 Ce (3 at 2.32 and 1 at 2.41 Å). The shortest Ce–Ce distance is 3.73 Å.", "Formation energy: −3.634 eV per atom, from fcc Ce (space group Fm-3m) and O₂ molecules.", "Magnetism: undecided, since the states that were compared may fill their orbitals differently. The results here are for the one that ends lowest, which is antiferromagnetic, with no net moment. Spins are opposed in all of the Ce–Ce pairs at 3.73 Å and in all at 3.78 Å. The spins form alternating (001) layers, 3.1 Å apart. The pairs that O bridges at over 140° are Ce–O–Ce at 5.37 Å (180°), all opposed. The moments within atomic spheres, whose radii are about 0.4 of each atom's shortest bond and so grow with it, are Ce ±0.88 μB.", "This is the lowest state found from 15 collinear starts. On the structure relaxed from parallel spins, rougher runs with fewer k-points give the states these energies in meV per Ce, by the share of Ce–Ce pairs that are opposed: 2/3 at 3.58 Å, 2/3 at 3.80 Å and 1/3 at 5.26 Å, −38; 1/3 at 3.58 Å, 1/3 at 3.80 Å and 2/3 at 5.26 Å, −32; this order (all at 3.58 Å, all at 3.80 Å and all at 5.26 Å), −30; 1/3 at 3.58 Å, 1/3 at 3.80 Å and all at 5.26 Å, −26; parallel, 0. With each relaxed and with the full k-points, this state lies 64 meV per Ce below parallel spins. The order that is lowest in the list ends 5.7 meV per Ce above this one. The list leaves out further states, from −24 up. In the list, the states at −32, −26 and 0 are metals.", "This order ends lower than in the list, after a relaxation that strains the crystal by up to 2.9% and shifts atoms by up to 0.05 Å.", "In our runs on such 4f spins, the parallel order and the best opposed one mostly lie within a few meV, so a difference this large probably comes from another filling of the 4f orbitals. It isn't counted as a coupling of the spins, and the order is in doubt.", "The starting symmetry leaves electrons in a partly filled degenerate level, which this order's lower symmetry splits. Parallel spins weren't found with it split alike, so the difference between the two isn't a coupling of spins alone, and isn't counted as one.", "Spin–orbit coupling, which is left out here, splits an f shell's levels by itself, so the real crystal may have no such gain and no such distortion.", "Band gap (SCAN): 0.40 eV, direct, at K."], "on_the_method": {"caveats": ["In our runs on such 4f spins, the parallel order and the best opposed one mostly lie within a few meV, so a difference this large probably comes from another filling of the 4f orbitals. It isn't counted as a coupling of the spins, and the order is in doubt."]}}, "run_times": {"this_calculation": ["VASP, SCAN single point, 18 runs: from 68 s (5 atoms, 240 k-points, light settings) to 20 min (10 atoms, 144 k-points, spin-polarised, light settings) on 4 vCPUs (Intel Xeon), summing to 83 min.", "VASP, SCAN single point, 3 runs (20 atoms, spin-polarised): from 15 min (60 k-points, light settings) to 53 min (72 k-points) on 16 vCPUs (AMD EPYC), summing to 84 min.", "The learned potential PET-OMat, finite-difference Hessian to precondition DFT's relaxation, 3 runs: from 9 s to 12 s (both of those: 5 atoms) on 4 vCPUs (Intel Xeon), summing to 32 s.", "VASP, SCAN relaxation, 2 runs (spin-polarised): 5.1 min (5 atoms, 288 k-points, 5 steps) and 32 min (20 atoms, 36 k-points, 4 steps) on 16 vCPUs.", "VASP, SCAN relaxation (5 atoms, 144 k-points, spin-polarised, 4 steps): 5.0 min on 4 vCPUs (Intel Xeon).", "VASP, SCAN single point with band energies (5 atoms, 288 k-points, bands at 196 k-points, spin-polarised): 7.6 min on 4 vCPUs (Intel Xeon).", "Together these used 39 vCPU-hours."]}}